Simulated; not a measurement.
{"material": "amorphous Si₅₆Mg₄₄ oxide", "nominal_atomic_percent": {"Mg": 17.19, "O": 60.94, "Si": 21.88}, "how_its_cells_were_made": "The learned potential PET-MAD-S 1.6 cooled 6 melts of about 100 atoms (starting temperature 3500 to 4200 K) at 77 to 93 K/ps, with its pressure corrected to DFT's, to 45% of their starting temperature, and then to 300 K in a few ps. VASP, in r²SCAN+rVV10 without spin, then relaxed each glass's atoms and volume at 0 K. Springs kept the hot anions from pairing. So fast a quench leaves more disorder than a real glass has, and the composition may really crystallise or unmix.", "cell": "Number 2 of 6. One cell's values scatter about the glass's.", "atoms_in_the_cell": {"Mg": 17, "O": 61, "Si": 22}, "structure": {"method": "A learned potential's quench, last relaxed in r²SCAN+rVV10 by our DFT code.", "cubic_cell_side_angstrom": 10.599, "positions_angstrom": {"Mg": [[5.5, 2.92, 0.62], [9.68, 2.71, 8.0], [0.24, 7.96, 7.33], [7.79, 4.76, 8.97], [3.97, 8.46, 1.06], [3.46, 3.69, 4.67], [0.97, 9.17, 4.28], [3.67, 0.28, 5.97], [8.98, 7.13, 2.57], [8.3, 10.02, 3.9], [9.94, 2.48, 4.56], [0.45, 5.11, 4.35], [5.93, 6.07, 10.37], [5.94, 6.19, 3.81], [5.44, 0.35, 3.47], [5.17, 0.58, 8.59], [2.15, 9.9, 9.09]], "O": [[4.04, 7.11, 5.21], [9.26, 7.18, 6.62], [7.47, 5.79, 2.51], [4.52, 1.92, 4.96], [6.71, 10.51, 4.98], [9.37, 4.31, 4.93], [0.22, 6.54, 2.92], [0.96, 3.7, 0.94], [8.3, 3.99, 7.29], [1.5, 7.98, 8.89], [8.33, 8.17, 0.98], [1.0, 1.33, 2.06], [2.19, 5.13, 5.28], [0.87, 3.31, 3.67], [6.35, 1.8, 9.86], [4.81, 7.64, 2.82], [9.67, 4.03, 9.53], [4.74, 4.07, 6.3], [7.78, 10.07, 7.31], [7.78, 6.63, 9.51], [6.82, 9.79, 2.35], [1.44, 5.4, 9.68], [3.39, 5.98, 7.46], [2.06, 7.46, 0.82], [0.93, 10.39, 10.47], [10.36, 1.82, 6.36], [2.95, 0.96, 8.09], [4.08, 9.74, 4.35], [5.86, 1.86, 7.29], [6.82, 2.98, 2.25], [5.75, 7.96, 0.45], [3.23, 1.92, 10.51], [4.72, 4.72, 3.5], [9.07, 3.66, 2.02], [10.55, 10.09, 7.55], [10.25, 6.92, 10.59], [4.06, 10.08, 10.12], [2.52, 5.59, 2.41], [3.6, 3.56, 8.56], [3.06, 3.14, 2.44], [6.69, 8.1, 6.14], [5.69, 5.17, 8.62], [7.13, 10.01, 10.26], [2.81, 10.2, 1.65], [9.28, 8.79, 9.13], [8.86, 0.96, 9.02], [7.29, 5.81, 5.4], [6.94, 3.22, 5.19], [0.33, 9.4, 2.4], [2.35, 8.02, 3.39], [4.94, 1.12, 1.64], [4.56, 4.74, 0.81], [1.59, 7.59, 6.01], [1.74, 0.01, 5.63], [8.36, 7.95, 4.18], [5.06, 9.93, 7.08], [7.1, 4.45, 0.23], [8.74, 1.39, 3.5], [8.47, 1.32, 0.91], [9.96, 10.08, 5.04], [1.17, 2.8, 9.03]], "Si": [[9.04, 10.11, 8.26], [0.24, 0.29, 6.11], [6.48, 9.7, 6.35], [7.62, 4.41, 1.74], [3.77, 0.57, 0.71], [2.72, 2.29, 8.98], [2.75, 6.46, 6.03], [3.9, 8.2, 4.0], [1.2, 6.95, 10.06], [1.44, 2.86, 2.23], [7.64, 0.95, 10.19], [8.85, 7.59, 10.12], [8.31, 2.2, 2.23], [1.11, 10.42, 1.44], [1.67, 6.94, 2.37], [0.58, 4.03, 10.01], [4.41, 4.74, 7.78], [7.99, 4.35, 5.75], [6.88, 9.01, 0.95], [5.62, 2.65, 5.98], [3.8, 4.62, 2.2], [8.03, 7.32, 5.64]]}}, "density": {"method": "The volume that VASP's r²SCAN+rVV10 gave after the learned potential's quench.", "known_error": "It was 4% from the measured density (root mean square) in 45 oxide glasses and dense films.", "g_per_cm3": 2.8}, "thermal_conductivity": {"method": "Calculated by the harmonic theory of Allen and Feldman, in r²SCAN+rVV10 without spin, by our plane-wave PAW DFT code. That relaxed the cell's atoms again at its volume, to 0.003 eV/Å, and found its force constants by perturbation theory, at 500 eV and Γ. They were interpolated to 4×4×4 wavevectors, with the long-ranged forces of the Born charges. A mode's diffusivity sums its couplings to the others by the heat flux, and we gave that sum's delta function a Gaussian's standard deviation of 1.4 meV, which is four spacings of the lower half of the modes. The modes have Bose–Einstein statistics, and the structure is frozen at every temperature. Anharmonicity, the long free paths of sound waves, any electrons' heat and a film's interfaces are left out.", "known_error": "It usually reads low, and it failed its check on films. For about 55 bulk oxide glasses at room temperature, it gave a median 0.8 of the measured value, and 0.65 to 1.1 for eight in ten. About a quarter of those were measured as diffusivities, which we multiplied by our own heat capacities. For 19 oxide and nitride films the median was 0.8 too, but that range was 0.5 to 1.6, and it predicted the changes between one laboratory's films no better than assuming none. In–Zn and In–Ga–Zn oxides read 0.45 to 0.75, and no oxide of Hf or Zr could be checked. Other temperatures are nearly unchecked, and the cold values can be much lower still, as Si₃N₄'s was at 100 K.", "at_300_k_w_per_m_k": 1.09, "along_x_y_and_z_at_300_k_w_per_m_k": [1.02, 1.15, 1.1], "by_temperature_w_per_m_k": {"100 K": 0.516, "150 K": 0.748, "200 K": 0.906, "250 K": 1.01, "300 K": 1.09, "400 K": 1.19, "500 K": 1.25, "600 K": 1.29}}, "dielectric_response": {"method": "Perturbation theory in r²SCAN+rVV10 by our DFT code, on a shifted 2×2×2 mesh, with the ions' part from the harmonic modes at Γ. One soft mode can dominate that part in a cell.", "known_error": "These weren't themselves checked against measurements. In 356 oxide cells both constants were a median 2% above those of a method in VASP, whose static constant erred by about 25% against measured oxides. That one was 1.6 to 1.8 times too high for five of nine films with much La or Zr, and only 0.4 to 0.6 of the four highest measured constants, those of Nb₂O₅, SrTa₂O₆, LaLuO₃ and a bismuth borate.", "electronic_dielectric_constant": 2.56, "static_dielectric_constant": 6.69, "mean_born_charges_e": {"Mg": 2.08, "O": -1.69, "Si": 3.07}}, "run_times": ["r²SCAN+rVV10 relaxation, perturbation theory with a field and Allen–Feldman sums in our DFT code (100 atoms): 344 s on 16 vCPUs (AMD EPYC)."]}